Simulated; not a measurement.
{"formula": "LaBi3", "space_group": "Cmcm", "property": "orbital make-up of the electronic states", "method": {"name": "r²SCAN+rVV10, with Löwdin's projections of the states", "program": "our DFT code", "known_error": "In our tests on 61 crystals, our DFT code and VASP agreed within 0.05 eV on a centre and 1 point on a share nine times in ten, but another choice of orbitals often changes a share by 10 to 60% of itself, and typically moves a centre by 0.1 eV, or by 0.3 for an early metal's d and 0.7 for a metal's p."}, "notes": ["Our DFT code projects the states on free atoms' orbitals, made orthogonal by Löwdin's method, and our own script averages over energy, so counts and shares are approximate.", "A shell's centre is the mean energy of the middle 80% of its filled states, over all its element's atoms, and its marks are the means around their 10% and 90% points. Its count includes its share of the bonds, so a formally empty shell has one too.", "Energies are from the Fermi level, and states are counted down to −12 eV, or −17 for La 5d, Bi 6s and Bi 6p. A shell may have gaps between its marks, so its centre is a mean and needn't be a level. Weight in a distant band can pull a mark far out, and the centre too.", "Densities of states are of both spins, and are converged to about 5%, except beside narrow peaks and in dips. Those at the Fermi level are averaged over about 0.1 eV, so beside a steep edge they take in its tail.", "The rest of the states lies in shells that aren't named, such as most elements' outer s, or in no orbital, as between the atoms. Most metals' empty p shells aren't projected on, so their neighbours' counts and shares take in part of that weight.", "The d shell of La is wide enough to take in part of the neighbours' states, so its weight in the filled states and at the Fermi level can be too high.", "The f shell of La is empty in the free atom, so its count is mixed in from other states, and its weight in the filled states and at the Fermi level depends much on the projection.", "These states are calculated without spin–orbit coupling, which would split Bi 6p."], "caution": "The crystal's structure or ground state is in some doubt; see the notes after the results.", "values": {"filled_shells": {"La 5d": {"electrons_per_atom": 2.2, "centre_eV": null, "lower_mark_eV": null, "upper_mark_eV": -0.4}, "La 4f": {"electrons_per_atom": 0.2, "centre_eV": -1.36, "lower_mark_eV": -4.5, "upper_mark_eV": -0.2}, "Bi 6s": {"electrons_per_atom": 1.8, "centre_eV": -10.86, "lower_mark_eV": -12.2, "upper_mark_eV": -7.1}, "Bi 6p": {"electrons_per_atom": 3.2, "centre_eV": -2.59, "lower_mark_eV": -5.4, "upper_mark_eV": -0.7}}, "states_at_the_fermi_level_per_eV_per_atom": 0.54, "mean_states_per_eV_per_atom_in_ranges_from_the_fermi_level": {"−1.5 to 0 eV": 0.51, "−0.3 to 0 eV": 0.59, "0 to 0.3 eV": 0.54, "0 to 1.5 eV": 0.68}, "shares_at_the_fermi_level_percent": {"Bi 6p": 59, "La 5d": 27, "Bi 6s": 6, "La 4f": 4, "the rest": 4}, "states_at_the_fermi_level_per_eV_per_atom_of_its_element": {"La 5d": 0.57, "La 4f": 0.095, "Bi 6s": 0.044, "Bi 6p": 0.43}}, "structure": {"cell": {"a": 4.668, "b": 23.738, "c": 4.679}, "sites": [["La", "4c", 0, 0.0726, 0.25], ["Bi", "4c", 0, 0.4462, 0.25], ["Bi", "4c", 0, 0.6822, 0.25], ["Bi", "4c", 0, 0.8177, 0.25]], "relaxed_in": "r²SCAN+rVV10", "starting_structure": "a calculated one from the Alexandria database"}, "ground_state": {"method": "r²SCAN+rVV10", "program": "our DFT code", "energy_above_hull_meV_per_atom": 75, "magnetic_order": "none"}, "notes_on_the_results": {"notes": ["Part of La 5d lies far down, among the s bands, which pull its lower mark down to −8.6 eV, and can pull its centre too, which comes out at −2.47 eV, so neither is given as a value.", "Within 1.5 eV of the Fermi level the density of states, per eV and atom and averaged over about 0.1 eV, is highest (0.98) at the upper end of that range. Within 1.5 eV of the Fermi level it is lowest (0.42) at −0.50 eV.", "The remaining notes are on the crystal's structure and ground state.", "Another structure of this formula, one from the Materials Project in space group Pm-3m, lies 47 meV per atom below the crystal."]}, "run_times": {"this_property": ["Our DFT code, r²SCAN+rVV10 single point with density of states (8 atoms, 8×8×8 k-mesh, 14×14×14 k-mesh for the density of states): 68 s on 16 vCPUs (Intel Xeon)."]}}